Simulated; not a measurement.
{"formula": "SmRh2Si2", "space_group": "I4/mmm", "property": "optical response and colour of a metal", "method": {"name": "r²SCAN", "program": "our DFT code", "known_error": "In our tests on 21 metals, its reflectance near 633 nm missed the measured one by 4 percentage points in the median, but by 19 to 28 in copper, TiN and AuAl₂, and in an earlier test by 38 in VN."}, "notes": ["The spectrum is that of independent particles, without local fields or spin–orbit coupling. The free electrons' damping isn't calculated, but taken as 0.1 eV. The transitions between bands are smeared by 0.1 eV, and their lifetimes, which would smooth peaks and dips, are left out.", "A reflectance is a flat surface's at normal incidence, and the colour is that of its mirror reflection in daylight. They and ε are means over polarisations. The film is free-standing and has that mean ε, and the sunlight is AM1.5G. The sphere is far smaller than the wavelength, and a value for a range is a mean over photon energy. The dip is the lowest clear local minimum from 390 to 750 nm, and its place is only rough.", "The 4f electrons of Sm are held in the core, so every transition from or to them is missing.", "The lowest plasmon is taken as the first energy at which ε₁ rises through zero with an ε₂ under 2, or under 5 if that zero is sharp. The strongest peak of energy loss can lie far higher.", "The remaining notes are on the crystal's structure and ground state.", "Sm is calculated as trivalent, with its 4f electrons held in the core, so their moment and levels are left out. Its PAW file is pslibrary's, regenerated with an added f projector that was set by agreement with VASP."], "values": {"unscreened_plasma_energy_of_free_electrons_eV": 4.3, "least_unscreened_plasma_energy_over_polarisations_eV": 3.69, "polarisation_of_plasmon_and_onset": "along c", "lowest_plasmon_eV": 2.69, "interband_onset_eV": null, "width_of_clear_window_above_plasmon_eV": 0.0, "reflectance_percent": {"450 nm": 37, "550 nm": 53, "633 nm": 55, "650 nm": 56}, "permittivity_at_633_nm": {"ε1": -2.5, "ε2": 17}, "dip_in_reflectance": {"wavelength_nm": 440, "reflectance_percent": 37}, "interband_ε2": {"0.5 eV": 45, "0.75 eV": 40, "1 eV": 34, "1.25 eV": 24, "1.5 eV": 22, "2 eV": 16, "3 eV": 11, "5 eV": 7.0}, "plasmonic_quality_−ε1/ε2_at_633_nm": 0.15, "colour_CIELAB": {"L*": 78, "a*": -4, "b*": 15, "C*": 15}, "sunlight_absorbed_by_an_opaque_piece_percent": 43, "daylight_through_a_10_nm_film_percent": 32, "width_of_hyperbolic_range_eV": 0.0, "absorption_of_a_small_sphere_in_water_um2_per_um3": {"400 to 700 nm": 21, "700 to 1350 nm": 5.0}, "mean_interband_ε2_from_800_to_2500_nm": 32}, "structure": {"cell": {"a": 4.066, "c": 10.057}, "sites": [["Sm", "2a", 0, 0, 0], ["Rh", "4d", 0, 0.5, 0.25], ["Si", "4e", 0, 0, 0.3759]], "relaxed_in": "r²SCAN", "starting_structure": "a calculated one from the Materials Project"}, "ground_state": {"method": "r²SCAN", "program": "our DFT code", "energy_above_hull_meV_per_atom": 0, "magnetic_order_without_4f_moments": "none"}, "notes_on_the_results": {"notes": ["The free electrons' plasma energy is 4.30 eV (3.7 across c and 5.3 along c). The plasmon is given for light polarised along c, where the crystal conducts best. With the transitions between bands, the lowest plasmon lies at 2.69 eV, where that polarisation's ε₁ rises through zero and ε₂, with the free electrons' part, is 4.0. With such a loss a zero counts only if its width is under a fifth of its energy, and this one's width is 0.46 eV. By axis, the lowest plasmons are: none under 8 eV (a zero at 0.65 eV is too damped) across c and 2.69 eV along c.", "Up to 8 eV, the mean ε₂ of the transitions between bands has a local peak of 9.1 at 4.1 eV. For light polarised along c, the ε₂ of the transitions between bands is already over 1 at 0.3 eV, the lowest energy that is looked at, so no onset is given. It is over 1 at the plasmon, so no clear window, in which it would stay under 1, opens there.", "Between 0.5 and 5 eV, a small sphere of it in water absorbs with its most prominent peak at 2.55 eV, where its cross-section for each volume is 34 μm² per μm³ and ε is −2.7 + 4.2i for the polarisation that absorbs most. By 5 eV that cross-section has risen further, to 49. The sphere's plasmon needs ε₁ near −3.5 and a small ε₂.", "From 0.65 eV to 1.67 eV, ε₁ is negative for one polarisation and positive for another, and that is the widest of several such stretches. But to count as hyperbolic it has to be larger in size than ε₂ in both, and no such range is 0.05 eV wide. Within that stretch it comes nearest at 0.84 eV, where ε is 12 + 33i across c and −49 + 65i along c."]}, "run_times": {"this_property": ["Our DFT code, r²SCAN single point with independent-particle optics (5 atoms, 864 k-points, 41 empty bands): 3.8 min on 4 vCPUs (AMD EPYC)."]}}